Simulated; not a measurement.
{"fragment": "CH4", "formula": "CH4", "face": "tetragonal MoSi₂(112)", "about": "Part of a network of reactions for the thermal atomic layer deposition of MoSi2 on itself. The slab was cut from the crystal at rev-vdW-DF2's lattice (a = 3.215, c = 7.867 Å), and is 8.3 Å thick, with its lowest 57% of atoms held and Si outermost. In rev-vdW-DF2 it had the lowest surface energy of 19 endings of 9 low-index faces that aren't polar, each in its smallest cell, at chemical potentials midway between those of the film's equilibria with its two neighbouring solids. In rev-vdW-DF2's tests of this slab with Cl, CO and an adatom, a finer k-mesh than the energies' moved an energy of adsorption by up to 0.02 eV (1.8%), a wider cell (where the site was the same) by 0.03 eV (2.3%), and more held layers by 0.09 eV (7.4%), where the percentages are of those energies' mean size. Its outer atoms shift off their symmetric places, in patterns that lie within 0.02 eV a cell of one another. The film is taken to be this form of the crystal, though it may grow in another, or be amorphous.", "method": "Plane-wave PAW DFT. rev-vdW-DF2 made the structures and vibrations, from starts that learned potentials proposed, and r²SCAN+rVV10, optB88-vdW and RPBE are single points on those structures. optB88-vdW is close kin to rev-vdW-DF2, so their agreement shows little, and RPBE has no dispersion, so it binds large fragments too weakly. A star marks what is adsorbed. Each fragment is alone in its cell on a clean face, where a film that grows is crowded and rough. Energies are electronic, with no zero-point energy unless they say so. The slab is Mo24Si60, with its lowest 48 atoms held, in a cell of 1.24 nm² by 25 Å, with a dipole correction. Its k-mesh is 2×2 shifted for structures and 3×3 for energies, which are extrapolated from a Gaussian smearing of 0.2 eV. Each energy had a search for lower electronic states. rev-vdW-DF2's also tested for a magnet, and the other methods have spin only where it found one. Free molecules and solids were relaxed in rev-vdW-DF2 too, in cells and meshes of their own, and each method has one cutoff for them and the slab. Atoms count as bonded within 1.22 times the sum of their covalent radii plus 0.1 Å, and hollows of different stacking aren't told apart. Wavenumbers are with the slab held still, so by the reduced mass the stretch of a bond to one of its atoms is too low, by up to about half where that atom is much the lighter.", "search": "The learned potential PET-MAD relaxed 32 starts, which were made by docking it at random sites. It then tried 16 changes to the lowest. Another learned potential relaxed 96 more starts. DFT relaxed 5 of the proposed structures.", "known_errors": ["Against 9 binding energies of H, O and small molecules on Ru, Rh and Ir, derived from measurements, the mean absolute error was 0.33 eV (29% of the mean size) in rev-vdW-DF2, 0.49 (43%) in r²SCAN+rVV10, 0.33 (29%) in optB88-vdW and 0.29 (25%) in RPBE. In rev-vdW-DF2, all of them were too strong. RPBE's error is mostly that of NH₃ and two alkanes, which it binds too weakly or not at all. In rev-vdW-DF2, 7 differences between them of over 0.2 eV (0.61 on average) were 25% off, and 100% had the right sign. So rev-vdW-DF2 missed our pass mark (0.2 eV and 25%, with differences under 50% off and 85% right in sign). Trends between faces are barely tested. No measured case had a halogen, a precursor or a large ligand, or was on Mo or a compound.", "A random 75 early fragments were searched again, about three times as hard and from another seed. In rev-vdW-DF2 that found a state over 0.1 eV lower (3% of a mean formation energy) in 6 of them, by at most 0.8 eV. The larger ones among them had had about 50 to 65 starts on PET-MAD, where later ones have 112."], "adsorption_energy_eV": {"reaction": "CH4(g) → CH4*", "rev-vdW-DF2": -0.14, "r²SCAN+rVV10": -0.14, "optB88-vdW": -0.18, "RPBE": 0.07, "range": "0.25 eV, 189% of their mean size (0.04 eV without RPBE)", "signs": "differ, but only by RPBE's"}, "desorption": {"about": "Whole, by detailed balance with an ideal gas, assuming that every collision sticks with no barrier, on 15 sites a nm². It may react sooner. The adsorbate's atoms vibrate harmonically on a rigid slab, with imaginary modes and those under 50 cm⁻¹ raised to that, which understates the entropy of what is loosely bound.", "°C": [200, 300, 400], "rev-vdW-DF2_zero_point_change_on_adsorbing_eV": 0.02, "free_energy_of_adsorption_at_10_Pa_eV": {"rev-vdW-DF2": [0.65, 0.8, 0.95], "r²SCAN+rVV10": [0.65, 0.8, 0.95], "optB88-vdW": [0.61, 0.76, 0.91]}, "log10_rate_constant_per_s": {"rev-vdW-DF2": [11.3, 11.3, 11.3], "r²SCAN+rVV10": [11.2, 11.3, 11.3], "optB88-vdW": [10.8, 11.0, 11.0], "range": [0.5, 0.3, 0.3]}, "unbound_at_this_structure_or_too_weakly_bound_for_a_rate_in": ["RPBE"]}, "in_rev-vdW-DF2": {"bonded": "no bond to the slab", "bonds_to_the_slab_Å": "none, and the nearest contact is 3.36 Å", "own_bonds_Å": {"C1–H2": 1.1, "C1–H3": 1.1, "C1–H4": 1.1, "C1–H5": 1.1}, "bader_charge_e": -0.02, "bader_charges_e": {"C1": -0.01, "H2": -0.01, "H3": 0.0, "H4": -0.01, "H5": -0.0}, "work_function_eV": {"clean": 4.58, "with_it": 4.56}, "largest_move_of_a_slab_atom_Å": 0.02, "wavenumbers_cm-1": "13i 26 59 66 80 89 1284 1286 1287 1501 1503 2938 3040 3048 3054", "structure_Å": "C1 0.00 0.00 3.06; H2 -0.13 -0.75 2.27; H3 -0.19 -0.46 4.04; H4 1.03 0.38 3.03; H5 -0.70 0.83 2.90"}, "run_times": ["a search for a fragment's poses with the learned potential PET-MAD (89 atoms): 218 s on 16 vCPUs (AMD EPYC).", "relaxations with a learned potential, and not DFT (89 atoms): 13 s on one shared H100.", "rev-vdW-DF2 relaxation of a slab, 6 runs (84 to 89 atoms): 23 to 249 s each on 16 vCPUs (AMD EPYC).", "rev-vdW-DF2 single point on a slab, with a search for lower electronic states, 3 runs (84 to 89 atoms): 16 to 303 s each on 16 vCPUs (AMD EPYC).", "r²SCAN+rVV10 single point on a slab, with a search for lower electronic states, 2 runs (84 to 89 atoms): 92 to 186 s each on 16 vCPUs (AMD EPYC).", "optB88-vdW single point on a slab, with a search for lower electronic states, 2 runs (84 to 89 atoms): 29 to 56 s each on 16 vCPUs (AMD EPYC).", "RPBE single point on a slab, with a search for lower electronic states, 2 runs (84 to 89 atoms): 41 to 59 s each on 16 vCPUs (AMD EPYC).", "rev-vdW-DF2 force constants of an adsorbate by finite differences in the DFT code (89 atoms): 571 s on 16 vCPUs (AMD EPYC)."]}